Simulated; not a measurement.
{"material": "amorphous Si₄₃C₃₆H₂₁ at 2.448 g/cm³", "nominal_atomic_percent": {"C": 36.0, "H": 21.0, "Si": 43.0}, "how_its_cells_were_made": "Learned potentials (NEPs) cooled 6 melts of about 114 atoms (starting temperature 3400 to 3800 K) at 31 to 130 K/ps, at the stated density. Of several coolings of each, the amorphous one of lowest energy was annealed by the learned potential PET-MAD. The amorphous ones were 6 from the NEP fitted to PBEsol. VASP, in r²SCAN+rVV10 without spin, then relaxed each glass's atoms at 0 K. Springs hindered gas molecules from forming while it was hot. The density is an input. So fast a quench leaves far more dangling bonds than a real film has, and the composition may really crystallise or unmix.", "cell": "Number 1 of 6. One cell's values scatter about the glass's.", "atoms_in_the_cell": {"C": 42, "H": 24, "Si": 50}, "structure": {"method": "A learned potential's quench, last relaxed in r²SCAN+rVV10 by our DFT code.", "cubic_cell_side_angstrom": 10.945, "positions_angstrom": {"C": [[1.26, 3.0, 7.58], [4.45, 1.48, 3.44], [10.08, 7.32, 10.73], [9.69, 9.59, 1.79], [2.19, 3.31, 2.32], [6.57, 10.64, 2.26], [10.16, 9.1, 4.86], [3.76, 9.37, 3.02], [7.0, 4.2, 8.09], [0.61, 1.3, 5.02], [5.02, 4.42, 3.59], [10.03, 4.97, 8.72], [5.24, 5.08, 10.29], [7.74, 9.98, 10.56], [7.61, 7.84, 5.86], [6.15, 2.27, 5.95], [10.71, 10.47, 10.26], [10.18, 0.2, 7.18], [5.9, 10.23, 5.12], [0.49, 2.62, 10.67], [2.31, 5.85, 0.26], [3.41, 10.85, 0.3], [9.33, 3.0, 6.47], [2.56, 6.32, 3.3], [5.02, 8.12, 0.36], [5.66, 7.6, 3.48], [8.66, 0.8, 4.45], [3.23, 2.57, 10.26], [6.09, 2.83, 0.95], [7.61, 6.82, 9.73], [5.7, 1.74, 9.27], [8.95, 1.49, 1.34], [1.81, 8.55, 0.94], [10.25, 3.5, 3.57], [2.31, 0.46, 1.26], [9.11, 4.53, 0.73], [9.96, 8.31, 7.93], [3.43, 1.0, 6.25], [2.47, 3.6, 4.92], [0.39, 5.41, 5.85], [7.25, 2.87, 3.31], [8.74, 2.31, 9.72]], "H": [[5.52, 6.53, 7.95], [6.97, 4.8, 5.5], [1.42, 9.73, 8.18], [5.99, 8.83, 8.8], [1.75, 5.59, 8.26], [6.82, 5.41, 1.83], [4.03, 3.42, 7.32], [0.01, 6.43, 5.98], [1.21, 8.76, 3.55], [7.95, 6.96, 1.56], [2.27, 5.04, 10.47], [8.78, 5.38, 4.99], [1.79, 9.84, 5.66], [4.55, 5.91, 1.69], [0.19, 8.64, 4.82], [6.08, 5.15, 0.04], [3.19, 8.7, 9.48], [3.98, 8.31, 5.68], [1.63, 0.86, 9.01], [3.05, 6.07, 6.01], [5.3, 10.5, 7.63], [3.22, 9.49, 7.43], [9.8, 6.13, 2.85], [1.35, 7.59, 9.38]], "Si": [[10.87, 1.92, 6.72], [5.34, 8.95, 2.07], [4.48, 6.15, 3.28], [6.36, 5.7, 8.87], [3.64, 3.18, 3.51], [5.99, 1.52, 2.38], [2.29, 8.19, 2.74], [6.91, 9.39, 6.48], [2.11, 5.46, 5.03], [9.43, 6.93, 9.0], [10.19, 10.93, 5.21], [0.77, 10.14, 0.95], [9.5, 9.17, 10.9], [8.7, 3.69, 8.11], [5.01, 3.18, 10.41], [1.75, 5.14, 1.96], [3.83, 10.8, 7.71], [10.16, 3.92, 10.27], [7.44, 0.79, 9.42], [10.1, 1.3, 10.72], [4.75, 8.86, 4.53], [5.02, 0.96, 5.22], [9.01, 8.8, 3.39], [8.93, 2.14, 3.16], [6.36, 3.69, 4.76], [1.68, 2.33, 9.25], [3.98, 0.88, 9.8], [1.05, 7.27, 10.79], [5.97, 2.79, 7.73], [6.34, 4.1, 2.28], [8.15, 10.7, 1.32], [2.81, 2.76, 6.53], [7.41, 7.11, 4.17], [7.38, 10.4, 3.95], [10.91, 9.87, 8.38], [2.12, 0.24, 5.11], [8.29, 0.07, 7.45], [9.24, 8.39, 6.32], [2.06, 2.29, 0.81], [3.39, 9.09, 10.91], [0.65, 4.81, 7.63], [8.02, 2.88, 0.48], [4.2, 6.34, 0.22], [7.99, 1.74, 5.93], [8.59, 6.34, 0.37], [3.12, 0.18, 2.98], [10.28, 4.85, 2.25], [1.02, 2.79, 3.9], [6.59, 8.47, 10.12], [9.85, 4.36, 5.22]]}}, "density": {"method": "It's an input.", "g_per_cm3": 2.45}, "pressure": {"method": "The static pressure at that density, in r²SCAN+rVV10 by our DFT code.", "known_error": "It was within 1.5 GPa of VASP's in 19 films. It depends on the quench, and isn't a prediction of a deposited film's stress.", "gpa": -3.5}, "thermal_conductivity": {"method": "Calculated by the harmonic theory of Allen and Feldman, in r²SCAN+rVV10 without spin, by our plane-wave PAW DFT code. That relaxed the cell's atoms again at its volume, to 0.003 eV/Å, and found its force constants by perturbation theory, at 500 eV and the k-point (¼, ¼, ¼). They were interpolated to 4×4×4 wavevectors. The long-ranged forces of the Born charges are left out in this cell, where the filled and empty levels at that k-point, which may be a defect's, lie within 0.5 eV, and the levels there are smeared by 0.05 eV. A mode's diffusivity sums its couplings to the others by the heat flux, and we gave that sum's delta function a Gaussian's standard deviation of 1.7 meV, which is four spacings of the lower half of the modes. The modes have Bose–Einstein statistics, and the structure is frozen at every temperature. Anharmonicity, the long free paths of sound waves, any electrons' heat and a film's interfaces are left out.", "known_error": "It failed its check, and can read far too low. For 17 films of silicon nitride, silicon and carbon at room temperature, it gave a median 0.7 of the measured value, and 0.4 to 1.0 for eight in ten. It told them apart no better than one constant does. Hydrogenated silicon came out at a third of the measured value, and a bulk diamond-like carbon at under a tenth. Three carbon films read 0.8 to 1.5 at room temperature, and 0.4 to 0.9 at 100 K.", "cautions": ["Some of these results are doubtful; see the notes after them."], "at_300_k_w_per_m_k": 0.97, "along_x_y_and_z_at_300_k_w_per_m_k": [1.02, 0.872, 1.01], "by_temperature_w_per_m_k": {"100 K": 0.402, "150 K": 0.623, "200 K": 0.78, "250 K": 0.891, "300 K": 0.97, "400 K": 1.07, "500 K": 1.13, "600 K": 1.16}, "notes_on_the_results": {"cautions": ["In this cell, halving or doubling the Gaussian changes the value at 100 K by 16%."]}}, "run_times": ["r²SCAN+rVV10 relaxation, perturbation theory and Allen–Feldman sums in our DFT code (116 atoms): 582 s on 16 vCPUs (AMD EPYC)."]}